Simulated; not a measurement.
{"formula": "MgZn2Ga8", "space_group": "C2/m", "property": "relaxed structure and formation energy", "method": {"name": "r²SCAN", "program": "dft", "known_error": "On alloys and other crystals with few anions or none in our tests, it missed measured formation enthalpies by 0.05 eV per atom and volumes by 1.5% on average. Its competing phases and elements may have used any of our builds. Put on one zero, their energies agreed within 0.13 meV per atom in nine of ten, but about one magnetic run in fifty ended in another state."}, "notes": ["A learned potential took the relaxation's first steps, and DFT finished it. No distortion of lower symmetry was looked for, except any that an order of spins or orbitals brings, so the crystal may be unstable against one.", "The hull is built from a list of measured and predicted phases of these elements, in the same method. Most of those were relaxed by a learned potential and then loosely by DFT, which in a few left the potential's cell as it was.", "The states at the Fermi level are averaged over about 0.1 eV.", "A label such as Ga1 counts that element's sites, in the structure's order.", "The formation energy is relative to hcp Mg, hcp Zn and α-Ga.", "Our list of phases has no other structure of this formula, so none was compared."], "values": {"formation_energy_eV_per_atom": 0.064, "energy_above_hull_meV_per_atom": 110, "cohesive_energy_eV_per_atom": 2.42, "band_gap_eV": 0.0, "states_at_fermi_level_per_eV_per_atom": 0.34, "unenhanced_sommerfeld_coefficient_mJ_per_K2_per_mol_of_atoms": 0.8, "density_g_per_cm3": 6.21, "volume_Å3_per_atom": 17.32, "magnetic_order": "none", "dimensions_of_bonding": 3, "is_polar": false, "nearest_neighbours_Å": {"Ga–Ga": 2.66, "Zn–Zn": 2.72, "Zn–Ga": 2.76, "Mg–Ga": 2.88}, "neighbours": {"Mg": "12 Ga at 2.88 to 3.01 Å [cuboctahedron]", "Zn": "2 Zn at 2.72 Å and 9 Ga at 2.76 to 2.91 Å", "Ga1": "3 Zn (2 at 2.76 and 1 at 2.78 Å), 7 Ga at 2.80 to 3.03 Å and 1 Mg at 2.88 Å", "Ga2": "8 Ga at 2.66 to 3.09 Å, 2 Zn at 2.81 Å and 1 Mg at 2.96 Å", "Ga3": "7 Ga (5 at 2.66 to 2.83 and 2 at 3.17 to 3.31 Å), 3 Zn (2 at 2.90 and 1 at 2.91 Å) and 2 Mg at 3.01 Å [cuboctahedron]", "Ga4": "9 Ga at 2.75 to 3.31 Å, 1 Zn at 2.78 Å and 2 Mg at 3.00 Å [cuboctahedron]"}, "shortest_distances_of_other_pairs_Å": {"Mg–Mg": 3.88}, "lowest_mixture_of_other_formulas": [{"formula": "Ga", "share_of_atoms": 0.583}, {"formula": "Mg2Zn11", "space_group": "Pm-3", "share_of_atoms": 0.215, "formation_energy_eV_per_atom": -0.084, "structure_is_from": "the Materials Project"}, {"formula": "Mg2Ga5", "space_group": "I4/mmm", "share_of_atoms": 0.203, "formation_energy_eV_per_atom": -0.137, "structure_is_from": "the Materials Project"}], "energy_above_that_mixture_meV_per_atom": 110}, "structure": {"cell": {"a": 15.042, "b": 3.881, "c": 6.699, "beta": 102.98}, "sites": [["Mg", "2a", 0, 0, 0], ["Zn", "4i", 0.2801, 0, 0.3892], ["Ga", "4i", 0.0992, 0, 0.421], ["Ga", "4i", 0.1774, 0, 0.8792], ["Ga", "4i", 0.3487, 0, 0.8319], ["Ga", "4i", 0.4518, 0, 0.2999]], "relaxed_in": "r²SCAN", "before_relaxation": {"source": "a calculated one from the Alexandria database", "space_group": "C2/m", "cell": {"a": 15.1, "b": 4.15, "c": 6.687, "beta": 107.8}, "sites": [["Mg", "2a", 0, 0, 0], ["Zn", "4i", 0.2731, 0, 0.3715], ["Ga", "4i", 0.0958, 0, 0.454], ["Ga", "4i", 0.1845, 0, 0.9092], ["Ga", "4i", 0.357, 0, 0.8108], ["Ga", "4i", 0.449, 0, 0.2764]]}}, "notes_on_the_results": {"notes": ["No moments survive from a start with parallel spins."]}, "run_times": {"relaxation_and_ground_state": ["The learned potential PET-MAD, first guess at the structure, which DFT may not use (11 atoms): 16 s on 4 vCPUs (AMD EPYC).", "r²SCAN single point, 2 runs (11 atoms): 14 s (200 k-points, light settings) and 17 s (60 k-points, spin-polarised) on 4 vCPUs (AMD EPYC).", "r²SCAN single point, 2 runs (11 atoms): 10 s (200 k-points, spin-polarised, light settings) and 15 s (540 k-points) on 16 vCPUs (AMD EPYC).", "r²SCAN relaxation, 2 runs (11 atoms): 18 s (540 k-points, 8 steps) and 20 s (225 k-points, 10 steps) on 16 vCPUs (AMD EPYC).", "r²SCAN single point with band energies (11 atoms, 240 k-points, bands at 333 k-points): 13 s on 16 vCPUs (AMD EPYC).", "Together these used 23 vCPU-minutes."]}}